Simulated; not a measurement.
{"material": "amorphous SiO₂/largely crystalline HfO₂ with an oxide layer of 50% Nb and 50% Sc", "family": "dipole layers between amorphous silica and largely crystalline hafnia", "design": {"dopant": "Sc", "codopant": "Nb", "share": 50}, "added_cations_1e14_per_cm2": {"Nb": 3.63, "Sc": 3.63}, "method": "Learned potentials made this structure. NEP89 quenched the two films, and PET-MAD relaxed them, and then, with every mass set to 25 u, melted the middle of the stack at 5000 K, held it at 3200 K for 4.5 ps, cooled it to 1400 K in 9 ps and then to 100 K, and relaxed it. r²SCAN at 500 eV (PAW, Γ point, dipole correction) then relaxed it for up to 12 steps, towards 0.12 eV/Å. Atoms tagged 0 stayed where the potentials put them, and those tagged 2 moved as one body. The undoped stacks' and crystalline oxides' values were calculated beforehand in the DFT code, with the same PAW files. A threshold shift is the vacuum step of a blank, which is the same stack with a layer of HfO₂, less this stack's.", "check_against_measurements": "This method missed its check: for six elements, differences between mean shifts were 0.32 V off, where 0.25 was allowed and predicting no change gives 0.44. That supports a large change's direction, and not its size. The other quantities are unchecked. No measured shift was compared for Nb. Measured with Sc alone, in other stacks: −0.05 V for a whole film of its oxide, with fixed charge taken out (Adachi et al., ECS Transactions 11(4), 157, 2007).", "limits": "There is no silicon channel, gate metal or fixed charge, and the layer was put at the interface by hand. The potentials have no explicit long-range electrostatics. PET-MAD's energies favour large dipoles more than r²SCAN's do, so it probably exaggerates differences between layers. The slab's free faces can set its gap. The melt's height is fixed by an assumed volume for each oxide, which the added thickness mostly repeats.", "note": "This is one small glass. Its step scatters from glass to glass by 0.6 to 1.2 V, depending on the layer, so only the mean of many is a prediction. A state's shares are as the DFT code divides it among the atoms, and another division would give other shares.", "zero_of_the_shifts": "The blank only adds HfO₂ to HfO₂, which should shift nothing, yet its vacuum step lies 0.26 ± 0.05 V from that of the stack with no layer, for an unknown cause. So the zero of these shifts is unsure by about that much, and those from the blank were mostly more negative than the measured ones. This layer's mean shift is negative from the blank and positive from the stack with no layer, so the calculation doesn't show which way it moves a threshold.", "threshold_shift_of_all_cells_V": {"mean": -0.1, "standard_error": 0.065, "cells": 128, "mean_from_the_stack_with_no_layer": 0.164}, "r2SCAN": {"vacuum_step_hafnia_less_silica_eV": -1.633, "slab_gap_eV": 3.411, "highest_filled_state_shares": {"O": 0.95, "Si": 0.03, "Hf": 0.01, "Nb": 0.0, "Sc": 0.02}, "lowest_empty_state_shares": {"O": 0.3, "Si": 0.0, "Hf": 0.03, "Nb": 0.6, "Sc": 0.07}, "threshold_shift_V": -0.228, "largest_force_left_eV_per_angstrom": 0.229, "dopants": {"Nb": {"effective_coordination_number": 4.27, "oxygen_bond_angstrom": 1.892, "share_of_its_oxygens_on_Si": 0.33, "share_of_its_oxygens_on_Hf": 0.44}, "Sc": {"effective_coordination_number": 5.56, "oxygen_bond_angstrom": 2.089, "share_of_its_oxygens_on_Si": 0.32, "share_of_its_oxygens_on_Hf": 0.5}}, "Si_O_Si_bridges": 43, "oxygens_on_one_Si": 10, "O_O_bonds": 0}, "structure_from_the_learned_potentials": {"cell_angstrom": [10.5, 10.5, 29.0], "elements": "O O O O Si O Si O O O O O Si O O Si Si Si O Si Si O O O Si O Si O O Si O O O Si O O O O O Si Si O O Si O O O O O Si Si O O O O O O Si Si O Si O O O Si Si O O Si O O Si O Hf Hf O O O O O O O O O O O O Hf O O Hf Hf O O O Hf Hf O O Hf O Hf Hf O Hf Hf Hf Hf O O Hf O Hf O O O O O O O O O O Hf O O O O Hf Hf Hf Hf O O O O Hf O Hf O O Hf O O O O Nb O O O O O O Sc Sc Nb O O O O Nb O O O Sc Sc Nb O", "tags": "010011110010000101000110111100010010000011101100100010111111000110101101212112222211122112221222111211121121112222121111211121222112122222212111111111111111111111111111", "positions_angstrom": [[7.958, 3.794, 7.564], [6.279, 8.719, 9.958], [5.118, 6.359, 5.264], [9.864, 5.05, 6.013], [2.891, 9.724, 9.482], [0.757, 2.874, 9.677], [3.91, 3.064, 10.764], [7.966, 6.809, 10.095], [9.252, 0.925, 7.715], [0.346, 1.408, 5.582], [5.122, 1.816, 10.829], [6.62, 9.999, 7.578], [1.799, 3.466, 8.526], [5.679, 4.941, 7.352], [5.818, 0.955, 5.405], [0.418, 7.698, 11.954], [1.825, 1.175, 6.26], [6.785, 7.556, 10.958], [1.164, 7.209, 6.47], [4.845, 2.131, 5.955], [5.746, 4.946, 5.72], [6.62, 3.393, 9.59], [2.85, 1.445, 17.792], [1.703, 10.051, 6.265], [0.749, 1.405, 10.446], [2.549, 3.854, 16.744], [7.135, 3.345, 13.164], [3.135, 2.62, 12.072], [5.318, 7.782, 7.593], [0.31, 5.913, 7.044], [3.46, 8.271, 5.919], [0.642, 2.546, 14.852], [8.858, 8.914, 8.744], [5.643, 9.071, 8.527], [3.208, 8.838, 10.814], [2.117, 8.838, 8.344], [7.311, 4.863, 5.255], [4.976, 3.59, 5.203], [1.847, 2.175, 7.548], [2.095, 8.552, 6.745], [9.263, 7.452, 9.325], [7.513, 0.801, 9.739], [7.477, 2.42, 11.849], [9.296, 1.217, 6.086], [1.083, 9.151, 12.284], [3.23, 3.462, 9.32], [4.357, 10.012, 8.844], [9.771, 6.56, 8.07], [6.647, 4.846, 12.736], [6.4, 3.652, 8.036], [5.002, 7.804, 5.993], [8.697, 2.614, 5.509], [10.445, 7.568, 10.424], [8.28, 0.032, 5.536], [10.059, 0.373, 10.031], [8.126, 6.502, 14.72], [7.856, 4.26, 20.064], [8.844, 0.074, 9.034], [6.742, 2.031, 10.469], [0.564, 1.594, 12.018], [6.719, 10.214, 5.94], [3.318, 1.574, 5.682], [5.481, 2.404, 7.465], [10.394, 6.248, 18.123], [8.292, 7.721, 13.678], [8.514, 4.124, 6.067], [2.116, 0.572, 9.933], [6.064, 8.851, 5.316], [5.218, 5.392, 12.22], [5.467, 6.747, 11.39], [1.253, 4.799, 7.777], [2.727, 9.155, 12.324], [6.428, 2.461, 21.973], [9.006, 9.276, 19.569], [7.892, 2.458, 23.366], [7.954, 0.544, 19.4], [8.252, 8.328, 17.573], [1.174, 5.961, 21.976], [1.175, 9.466, 21.973], [1.177, 2.464, 21.983], [9.15, 9.474, 21.775], [3.939, 7.715, 23.732], [3.232, 1.834, 14.768], [5.936, 2.643, 13.965], [4.665, 7.681, 20.035], [6.745, 4.206, 23.795], [3.902, 9.475, 21.776], [9.471, 9.668, 16.1], [2.508, 9.128, 18.363], [3.937, 4.213, 23.742], [5.315, 7.709, 22.266], [7.897, 5.958, 23.364], [5.212, 5.884, 18.212], [1.5, 7.714, 23.785], [9.153, 2.462, 21.784], [5.309, 0.711, 22.265], [6.513, 4.26, 18.635], [9.75, 7.518, 13.029], [5.825, 8.242, 16.176], [0.059, 0.714, 22.268], [5.664, 9.531, 18.483], [6.38, 7.665, 18.165], [3.974, 9.612, 19.644], [6.75, 7.709, 23.791], [3.8, 5.792, 19.643], [6.446, 0.983, 18.065], [7.897, 9.463, 23.362], [3.714, 2.359, 19.7], [10.303, 0.661, 20.176], [2.625, 0.696, 20.113], [2.647, 5.961, 23.362], [6.424, 9.46, 21.976], [2.646, 2.462, 23.37], [9.185, 4.213, 23.739], [2.554, 3.995, 19.541], [1.493, 0.711, 23.794], [10.351, 4.337, 19.994], [7.675, 2.673, 18.089], [10.248, 7.739, 20.188], [7.701, 5.8, 17.975], [9.184, 0.71, 23.74], [10.414, 9.624, 17.999], [5.068, 4.145, 20.155], [9.018, 6.06, 19.711], [6.742, 0.711, 23.791], [0.336, 10.488, 15.078], [3.935, 0.714, 23.738], [1.496, 4.215, 23.797], [0.062, 7.714, 22.263], [9.116, 2.411, 19.6], [1.396, 7.698, 17.394], [0.061, 4.211, 22.271], [4.146, 5.519, 13.477], [9.152, 5.964, 21.779], [9.189, 7.715, 23.732], [3.904, 5.959, 21.779], [2.646, 9.466, 23.36], [3.902, 2.466, 21.784], [5.309, 4.208, 22.27], [7.686, 0.275, 16.515], [6.426, 5.957, 21.98], [0.997, 4.401, 18.196], [5.193, 0.909, 20.0], [5.081, 2.77, 17.965], [4.644, 4.45, 11.08], [1.601, 6.642, 12.264], [3.646, 2.402, 16.445], [3.028, 0.11, 12.876], [1.036, 5.242, 14.215], [5.58, 10.256, 13.768], [7.622, 7.689, 19.89], [2.423, 7.03, 15.777], [7.354, 8.037, 12.394], [4.505, 1.48, 13.111], [8.983, 6.491, 16.504], [6.237, 9.872, 15.389], [8.557, 3.567, 13.918], [0.218, 2.435, 18.315], [2.294, 6.225, 18.451], [8.103, 9.093, 14.606], [10.222, 4.022, 14.715], [10.385, 7.847, 16.011], [5.188, 0.709, 16.389], [9.964, 4.52, 16.487], [1.18, 0.56, 18.688], [1.346, 1.026, 13.684], [2.571, 6.448, 13.97], [3.291, 8.13, 13.44]]}, "structure_after_r2SCAN": {"cell_angstrom": [10.5, 10.5, 29.0], "elements": "O O O O Si O Si O O O O O Si O O Si Si Si O Si Si O O O Si O Si O O Si O O O Si O O O O O Si Si O O Si O O O O O Si Si O O O O O O Si Si O Si O O O Si Si O O Si O O Si O Hf Hf O O O O O O O O O O O O Hf O O Hf Hf O O O Hf Hf O O Hf O Hf Hf O Hf Hf Hf Hf O O Hf O Hf O O O O O O O O O O Hf O O O O Hf Hf Hf Hf O O O O Hf O Hf O O Hf O O O O Nb O O O O O O Sc Sc Nb O O O O Nb O O O Sc Sc Nb O", "tags": "010011110010000101000110111100010010000011101100100010111111000110101101212112222211122112221222111211121121112222121111211121222112122222212111111111111111111111111111", "positions_angstrom": [[7.958, 3.794, 7.564], [6.319, 8.709, 9.946], [5.118, 6.359, 5.264], [9.864, 5.05, 6.013], [2.9, 9.703, 9.468], [0.736, 2.857, 9.639], [3.891, 3.005, 10.745], [8.102, 6.832, 10.132], [9.252, 0.925, 7.715], [0.346, 1.408, 5.582], [5.018, 1.717, 10.62], [6.62, 9.999, 7.578], [1.799, 3.466, 8.526], [5.679, 4.941, 7.352], [5.818, 0.955, 5.405], [0.649, 7.653, 11.77], [1.825, 1.175, 6.26], [6.864, 7.542, 10.927], [1.164, 7.209, 6.47], [4.845, 2.131, 5.955], [5.746, 4.946, 5.72], [6.682, 3.353, 9.594], [3.681, 1.711, 17.446], [1.703, 10.051, 6.265], [0.756, 1.386, 10.395], [3.313, 4.014, 16.302], [7.129, 3.351, 13.294], [3.195, 2.587, 12.112], [5.318, 7.782, 7.593], [0.31, 5.913, 7.044], [3.46, 8.271, 5.919], [0.993, 2.721, 14.661], [8.858, 8.914, 8.744], [5.643, 9.071, 8.527], [3.268, 8.748, 10.726], [2.117, 8.838, 8.344], [7.311, 4.863, 5.255], [4.976, 3.59, 5.203], [1.847, 2.175, 7.548], [2.095, 8.552, 6.745], [9.355, 7.483, 9.313], [7.536, 0.792, 9.798], [6.995, 2.254, 12.038], [9.296, 1.217, 6.086], [1.242, 9.104, 12.235], [3.204, 3.486, 9.344], [4.357, 10.012, 8.844], [9.771, 6.56, 8.07], [6.755, 4.815, 12.715], [6.4, 3.652, 8.036], [5.002, 7.804, 5.993], [8.697, 2.614, 5.509], [10.67, 7.629, 10.235], [8.28, 0.032, 5.536], [10.071, 0.346, 10.015], [8.478, 6.46, 14.565], [8.661, 4.385, 19.666], [8.847, 0.067, 9.029], [6.65, 1.981, 10.446], [0.597, 1.633, 11.952], [6.719, 10.214, 5.94], [3.318, 1.574, 5.682], [5.481, 2.404, 7.465], [11.099, 6.296, 17.69], [8.545, 7.66, 13.493], [8.514, 4.124, 6.067], [2.13, 0.558, 9.915], [6.064, 8.851, 5.316], [5.332, 5.325, 12.131], [5.575, 6.643, 11.257], [1.253, 4.799, 7.777], [2.881, 9.115, 12.253], [7.243, 2.607, 21.56], [9.766, 9.418, 19.181], [8.708, 2.605, 22.953], [8.746, 0.688, 19.018], [8.972, 8.483, 17.26], [1.99, 6.108, 21.563], [1.99, 9.612, 21.56], [1.993, 2.611, 21.57], [9.966, 9.621, 21.362], [4.754, 7.861, 23.319], [3.623, 1.705, 14.612], [5.934, 2.863, 14.304], [5.48, 7.822, 19.612], [7.56, 4.353, 23.382], [4.717, 9.622, 21.363], [10.099, 9.763, 15.734], [3.25, 9.297, 17.997], [4.752, 4.359, 23.33], [6.13, 7.856, 21.853], [8.712, 6.104, 22.952], [5.922, 5.99, 17.811], [2.315, 7.86, 23.372], [9.968, 2.608, 21.37], [6.124, 0.858, 21.852], [7.285, 4.388, 18.245], [9.874, 7.36, 12.668], [6.429, 8.312, 15.933], [0.874, 0.86, 21.855], [6.473, 9.68, 18.168], [7.08, 7.775, 17.888], [4.741, 9.775, 19.245], [7.565, 7.855, 23.378], [4.555, 5.934, 19.254], [7.203, 1.133, 17.707], [8.712, 9.609, 22.949], [4.518, 2.505, 19.25], [11.118, 0.813, 19.755], [3.414, 0.845, 19.725], [3.462, 6.108, 22.949], [7.24, 9.607, 21.563], [3.461, 2.609, 22.957], [10.0, 4.359, 23.326], [3.35, 4.148, 19.115], [2.308, 0.858, 23.381], [11.163, 4.475, 19.616], [8.454, 2.791, 17.724], [11.086, 7.885, 19.719], [8.397, 6.011, 17.687], [9.999, 0.857, 23.327], [11.162, 9.759, 17.591], [5.864, 4.28, 19.757], [9.776, 6.186, 19.325], [7.557, 0.858, 23.378], [0.984, 10.63, 14.805], [4.75, 0.86, 23.326], [2.312, 4.362, 23.384], [0.877, 7.86, 21.85], [9.916, 2.541, 19.189], [1.963, 7.878, 17.206], [0.876, 4.357, 21.858], [4.277, 5.436, 13.374], [9.967, 6.11, 21.366], [10.004, 7.862, 23.319], [4.72, 6.105, 21.366], [3.461, 9.612, 22.947], [4.717, 2.612, 21.371], [6.124, 4.354, 21.857], [8.327, 0.394, 16.111], [7.241, 6.103, 21.567], [1.802, 4.522, 17.833], [5.983, 1.069, 19.604], [5.899, 2.919, 17.558], [4.778, 4.295, 11.066], [1.841, 6.619, 12.092], [4.458, 2.609, 15.938], [3.342, 0.079, 12.649], [1.072, 5.432, 14.125], [6.048, 10.34, 13.54], [8.419, 7.83, 19.582], [2.884, 6.945, 15.665], [7.385, 7.973, 12.399], [4.848, 1.359, 12.939], [9.641, 6.622, 16.17], [6.816, 9.928, 15.136], [8.624, 3.378, 13.861], [1.012, 2.598, 17.908], [2.954, 6.454, 18.274], [8.631, 9.087, 14.335], [10.356, 4.044, 14.518], [11.024, 7.969, 15.643], [5.828, 0.743, 16.138], [10.184, 4.517, 16.266], [2.019, 0.712, 18.246], [1.799, 1.307, 13.431], [2.753, 6.429, 13.864], [3.476, 8.117, 13.37]]}, "run_times": ["melt and quench of 2 cells with the learned potential PET-MAD, 64 runs (168 atoms): 2,104 to 5,550 s each on 4 vCPUs (AMD EPYC, Intel Xeon).", "r²SCAN relaxation, 128 runs (168 atoms): 101 to 1,248 s each on 16 vCPUs (AMD EPYC, Intel Xeon).", "HSE06 single point, 4 runs (168 atoms): 422 to 907 s each on 16 vCPUs (AMD EPYC, Intel Xeon)."]}